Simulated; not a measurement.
{"formula": "YMgGa", "space_group": "P-62m", "property": "Seebeck coefficient against doping and temperature", "of": {"carriers": "electrons"}, "method": {"name": "Boltzmann equation at a constant relaxation time, on r²SCAN's bands with spin–orbit coupling", "program": "The DFT code and BoltzTraP2 26.3.1", "known_error": "In our tests on six undoped semimetals at 300 K, it had the wrong sign in four, and missed the measured coefficients by 9 to 177 μV/K. In later tests with the DFT code on ScAs and WSi₂, whose bands overlap by over 1 eV, it had the right signs, and missed their small coefficients by up to 7 μV/K. Our only test on a doped crystal whose bands overlap by over 0.1 eV in r²SCAN was Cu₃SbSe₄, which is really a semiconductor, and there it missed measured coefficients by up to 340 μV/K."}, "notes": ["BoltzTraP2 interpolated the bands from 616 k-points that symmetry leaves distinct, and misses further points near the edges by about 2 meV.", "Each mass is that of one parabolic band with as many electrons and the same conductivity or Seebeck coefficient. Those are of the electrons alone, and count the undoped crystal's own among them.", "The values without an axis are for grains of all orientations side by side.", "While one sign of carrier conducts, the coefficient depends on how the relaxation time changes with energy, and not on its length. The second set of values has scattering in proportion to the density of states, which in doped crystals missed measurements by more, nearly always falling short, and sometimes had the wrong sign. Among undoped semimetals it had the measured sign in CoSi, NbP, NbAs, TaAs and ScAs, but on r²SCAN's bands not in Fe₂VAl.", "Doping only moves the Fermi level in the static crystal's bands, which is crude at 10²¹ per cm³. Phonon drag and polarons are left out, and whether the crystal can be so doped or so heated isn't calculated."], "caution": "Some of these results are doubtful; see the notes after them.", "structure": {"cell": {"a": 7.269, "c": 4.425}, "sites": [["Y", "3f", 0.426, 0, 0], ["Mg", "3g", 0.757, 0, 0.5], ["Ga", "1a", 0, 0, 0], ["Ga", "2d", "1/3", "2/3", 0.5]], "relaxed_in": "r²SCAN", "starting_structure": "a measured one from the Crystallography Open Database"}, "values": {"net_doping_per_cm3": [1e+18, 1e+19, 1e+20, 1e+21], "seebeck_coefficient_microvolt_per_K": {"300 K": [-16, -16, -18, -31], "600 K": [-30, -30, -34, -53], "900 K": [-29, -30, -36, -63]}, "seebeck_coefficient_with_scattering_by_density_of_states_microvolt_per_K": {"300 K": [19, 19, 24, 29], "600 K": [23, 23, 28, 41], "900 K": [17, 18, 21, 39]}, "seebeck_coefficient_by_axis_microvolt_per_K": {"a": {"300 K": [0, 0, -5, -60], "600 K": [-17, -18, -27, -84], "900 K": [-32, -33, -41, -89]}, "c": {"300 K": [-26, -26, -25, -13], "600 K": [-39, -39, -39, -30], "900 K": [-28, -28, -32, -41]}}, "conductivity_over_relaxation_time_1e18_per_ohm_m_s": {"300 K": [44, 44, 46, 65], "600 K": [45, 45, 47, 65], "900 K": [49, 49, 50, 65]}, "conductivity_over_relaxation_time_by_axis_1e18_per_ohm_m_s": {"a": {"300 K": [25, 25, 25, 38], "600 K": [28, 28, 28, 42], "900 K": [32, 32, 33, 45]}, "c": {"300 K": [82, 83, 88, 120], "600 K": [80, 80, 84, 110], "900 K": [83, 83, 85, 110]}}, "undoped_seebeck_coefficient_microvolt_per_K": {"300 K": -16, "600 K": -30, "900 K": -29}, "undoped_seebeck_coefficient_with_scattering_by_density_of_states_microvolt_per_K": {"300 K": 19, "600 K": 23, "900 K": 17}, "undoped_seebeck_coefficient_by_axis_microvolt_per_K": {"a": {"300 K": 0, "600 K": -17, "900 K": -32}, "c": {"300 K": -26, "600 K": -39, "900 K": -28}}, "undoped_conductivity_over_relaxation_time_1e18_per_ohm_m_s": {"300 K": 44, "600 K": 45, "900 K": 49}, "undoped_conductivity_over_relaxation_time_by_axis_1e18_per_ohm_m_s": {"a": {"300 K": 25, "600 K": 28, "900 K": 32}, "c": {"300 K": 82, "600 K": 80, "900 K": 83}}, "undoped_carriers_of_each_sign_per_cm3": {"300 K": 2.2e+20, "600 K": 2.8e+20, "900 K": 3.9e+20}, "fermi_level_above_the_conduction_band_bottom_eV": {"300 K": [0.16, 0.16, 0.18, 0.29], "600 K": [0.14, 0.14, 0.16, 0.27], "900 K": [0.12, 0.12, 0.13, 0.24]}, "conductivity_mass_in_electron_masses": {"300 K": [0.24, 0.24, 0.28, 0.54], "600 K": [0.32, 0.32, 0.35, 0.57], "900 K": [0.44, 0.44, 0.46, 0.63]}, "seebeck_mass_in_electron_masses": {"300 K": [0.59, 0.6, 0.67, 1.5], "600 K": [0.82, 0.83, 0.89, 1.5], "900 K": [1.1, 1.1, 1.1, 1.5]}, "highest_power_factor_over_relaxation_time_1e10_W_per_m_K2_s": {"300 K": 6.2, "600 K": 18, "900 K": 26}, "doping_at_that_power_factor_per_cm3": {"300 K": 1e+21, "600 K": 1e+21, "900 K": 1e+21}, "seebeck_coefficient_at_that_power_factor_microvolt_per_K": {"300 K": -31, "600 K": -53, "900 K": -63}, "overlap_of_these_bands_eV": 0.52}, "ground_state": {"method": "r²SCAN", "program": "dft", "energy_above_hull_meV_per_atom": 0, "magnetic_order": "none"}, "notes_on_the_results": {"notes": ["The undoped crystal's own electrons and holes change the coefficient by 10 μV/K or more up to 10²¹ per cm³ at 300 K, up to 10²¹ at 600 K and up to 10²¹ at 900 K, and the second set's often at heavier doping and lower temperature too. Those values hang on the overlap, and on giving electrons and holes the same relaxation time. r²SCAN can close a real gap. HSE06 gives these bands no gap.", "The bands have an overlap of 0.52 eV, against an overlap of 0.50 eV without spin–orbit coupling. A narrow gap or an overlap can change much with the method, and these results with it.", "Within 0.3 eV of their bottom, the conduction bands have minima at a point near k = (0.2, 0.2, 0) (6 valleys), at A (one valley, 0.21 eV higher), at a point near k = (0.5, 0, 0.26) (6 valleys, 0.22 eV higher) and at A (one valley, 0.25 eV higher). Here k is in the reciprocal axes of the conventional cell. Valleys with a barrier of under 15 meV between them count as one.", "If the real crystal has a gap, even HSE06 may leave it too narrow or closed, since the structure was relaxed without one, which can move the bonds that set it.", "The undoped values hang on the overlap, and the coefficient above all on the assumption that electrons and holes have the same relaxation time. At 300, 600 and 900 K the two sets disagree even in its sign, so the bands alone don't settle it.", "The highest power factor is sought among the dopings of 10¹⁷ to 10²¹ per cm³ that give the coefficient the carriers' own sign, and leave the Fermi level within 0.5 eV of the overlap. At 300, 600 and 900 K it is still rising at one of those limits. At 300, 600 and 900 K its coefficient is under 100 μV/K in size, so the carriers' own conduction of heat would leave a poor thermoelectric."]}, "run_times": {"this_property": ["r²SCAN+SOC single point with band energies, 4 runs (9 atoms, 360 k-points): from 29 s (bands at 25 k-points) to 90 s (bands at 253 k-points) on 16 vCPUs (AMD EPYC), summing to 4.0 min.", "BoltzTraP2, band interpolation and Boltzmann transport (9 atoms, 24 bands, 616 irreducible k-points): 31 s on 4 vCPUs (AMD EPYC).", "BoltzTraP2, band interpolation and search for valleys (9 atoms, 24 bands, 616 irreducible k-points): 22 s on 4 vCPUs (AMD EPYC).", "Together these used 68 vCPU-minutes."]}}